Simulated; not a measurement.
{"formula": "Ba4LaTa10O30", "space_group": "Imm2", "property": "electric field gradients and quadrupole couplings", "method": {"name": "r²SCAN", "program": "dft", "known_error": "In our tests on 74 crystals, 83 quadrupole couplings of various elements lay typically 10% from the measured ones, and within 25% four times in five, though small ones can be far off."}, "notes": ["The gradients are for atoms at rest. Vzz is the tensor's principal value of largest size. A coupling is the size of eQVzz/h, for the isotope's tabulated quadrupole moment Q (Stone, IAEA, INDC(NDS)-0833, 2021). A site's number counts its element's sites in the structure's order.", "Spin–orbit coupling is left out, which can move the gradients at and beside Ta. In our tests it moved some heavy elements' by next to nothing, and Bi's in Bi₂Se₃ by over half."], "caution": "Some of these results are doubtful; see the notes after them.", "structure": {"cell": {"a": 7.915, "b": 10.329, "c": 15.175}, "sites": [["Ba", "2a", 0, 0, 0], ["Ba", "2a", 0, 0, 0.4095], ["Ba", "2b", 0, 0.5, 0.4934], ["Ba", "2b", 0, 0.5, 0.8974], ["La", "2a", 0, 0, 0.7065], ["Ta", "4c", 0.2505, 0, 0.1987], ["Ta", "8e", 0.2436, 0.3102, 0.3283], ["Ta", "8e", 0.2446, 0.3132, 0.074], ["O", "2a", 0, 0, 0.187], ["O", "2b", 0, 0.5, 0.711], ["O", "4c", 0.2366, 0, 0.8638], ["O", "4c", 0.2667, 0, 0.5336], ["O", "4d", 0, 0.1568, 0.5736], ["O", "4d", 0, 0.1824, 0.8269], ["O", "4d", 0, 0.3026, 0.0689], ["O", "4d", 0, 0.3275, 0.3367], ["O", "8e", 0.2325, 0.371, 0.6035], ["O", "8e", 0.2373, 0.1279, 0.2957], ["O", "8e", 0.2462, 0.2485, 0.4506], ["O", "8e", 0.2494, 0.1431, 0.7007]], "relaxed_in": "r²SCAN", "starting_structure": "a guess, made by putting other elements into another crystal's structure, and relaxing or resizing it with learned potentials"}, "values": {"sites": {"Ba1": {"Vzz_1e21_V_per_m2": -11.6, "asymmetry": 0.65, "isotope": "137Ba", "quadrupole_coupling_size_MHz": 66.3, "highest_NQR_line_MHz": 35.4}, "Ba2": {"Vzz_1e21_V_per_m2": -8.29, "asymmetry": 0.84, "isotope": "137Ba", "quadrupole_coupling_size_MHz": 47.3, "highest_NQR_line_MHz": 26.3}, "Ba3": {"Vzz_1e21_V_per_m2": -8.51, "asymmetry": 0.59, "isotope": "137Ba", "quadrupole_coupling_size_MHz": 48.6, "highest_NQR_line_MHz": 25.6}, "Ba4": {"Vzz_1e21_V_per_m2": -11.9, "asymmetry": 0.97, "isotope": "137Ba", "quadrupole_coupling_size_MHz": 67.7, "highest_NQR_line_MHz": 38.7}, "La": {"Vzz_1e21_V_per_m2": 14.8, "asymmetry": 0.1, "Vzz_axis": "along c", "isotope": "139La", "quadrupole_coupling_size_MHz": 73.8, "highest_NQR_line_MHz": 15.8}, "Ta1": {"Vzz_1e21_V_per_m2": 10.4, "asymmetry": 0.92, "isotope": "181Ta", "quadrupole_coupling_size_MHz": 800, "highest_NQR_line_MHz": 156}, "Ta2": {"Vzz_1e21_V_per_m2": -6.87, "asymmetry": 0.69, "isotope": "181Ta", "quadrupole_coupling_size_MHz": 527, "highest_NQR_line_MHz": 107}, "Ta3": {"Vzz_1e21_V_per_m2": -7.15, "asymmetry": 0.46, "isotope": "181Ta", "quadrupole_coupling_size_MHz": 548, "highest_NQR_line_MHz": 115}, "O1": {"Vzz_1e21_V_per_m2": -1.66, "asymmetry": 0.94, "isotope": "17O", "quadrupole_coupling_size_MHz": 1.03, "highest_NQR_line_MHz": 0.275}, "O2": {"Vzz_1e21_V_per_m2": -1.77, "asymmetry": 0.95, "isotope": "17O", "quadrupole_coupling_size_MHz": 1.1, "highest_NQR_line_MHz": 0.292}, "O3": {"Vzz_1e21_V_per_m2": -3.7, "asymmetry": 0.01, "isotope": "17O", "quadrupole_coupling_size_MHz": 2.29, "highest_NQR_line_MHz": 0.686}, "O4": {"Vzz_1e21_V_per_m2": -2.99, "asymmetry": 0.34, "isotope": "17O", "quadrupole_coupling_size_MHz": 1.85, "highest_NQR_line_MHz": 0.542}, "O5": {"Vzz_1e21_V_per_m2": 2.15, "asymmetry": 0.99, "isotope": "17O", "quadrupole_coupling_size_MHz": 1.33, "highest_NQR_line_MHz": 0.352}, "O6": {"Vzz_1e21_V_per_m2": -2.21, "asymmetry": 0.81, "isotope": "17O", "quadrupole_coupling_size_MHz": 1.37, "highest_NQR_line_MHz": 0.373}, "O7": {"Vzz_1e21_V_per_m2": 1.37, "asymmetry": 0.8, "isotope": "17O", "quadrupole_coupling_size_MHz": 0.845, "highest_NQR_line_MHz": 0.231}, "O8": {"Vzz_1e21_V_per_m2": 1.58, "asymmetry": 0.96, "isotope": "17O", "quadrupole_coupling_size_MHz": 0.978, "highest_NQR_line_MHz": 0.261}, "O9": {"Vzz_1e21_V_per_m2": 1.34, "asymmetry": 0.19, "isotope": "17O", "quadrupole_coupling_size_MHz": 0.828, "highest_NQR_line_MHz": 0.246}, "O10": {"Vzz_1e21_V_per_m2": 1.19, "asymmetry": 0.48, "isotope": "17O", "quadrupole_coupling_size_MHz": 0.739, "highest_NQR_line_MHz": 0.213}, "O11": {"Vzz_1e21_V_per_m2": 1.45, "asymmetry": 0.82, "isotope": "17O", "quadrupole_coupling_size_MHz": 0.898, "highest_NQR_line_MHz": 0.245}, "O12": {"Vzz_1e21_V_per_m2": 1.83, "asymmetry": 0.99, "isotope": "17O", "quadrupole_coupling_size_MHz": 1.13, "highest_NQR_line_MHz": 0.3}}}, "ground_state": {"method": "r²SCAN", "program": "dft", "energy_above_hull_meV_per_atom": 11, "magnetic_order": "none"}, "notes_on_the_results": {"notes": ["At Ba1, Ba2, Ba3, Ba4, Ta1, Ta2, Ta3, O1, O2, O3, O4, O5, O6, O7, O8, O9, O10, O11 and O12, a coarser mesh of k-points may change the gradient by up to a quarter, or by 0.04 × 10²¹ V/m² where it is small.", "Where the asymmetry is near 1, Vzz's sign and axis say little.", "The remaining notes are on the crystal's structure and ground state.", "The ground state's Fermi level lies about 0.4 eV above a gap of about 2.9 eV, with 1 electron between them for every 45 atoms. A functional without exact exchange, or a high symmetry, can spread out a carrier that the real crystal traps."]}, "run_times": {"this_property": ["r²SCAN single point with electric field gradients, 2 runs (45 atoms): 25 s (96 k-points) and 61 s (192 k-points) on 16 vCPUs."]}}